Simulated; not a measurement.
{"formula": "Dy2Ti2O5Se2", "space_group": "I4/mmm", "property": "relaxed structure and formation energy", "method": {"name": "r²SCAN", "program": "our DFT code", "known_error": "On compounds of trivalent lanthanides with 4f in the core in our tests, it missed measured volumes by 1.5% and five formation enthalpies by 0.1 eV per atom on average. Its competing phases and elements may have used any of our builds. Put on one zero, their energies agreed within 0.13 meV per atom in nine of ten, but about one magnetic run in fifty ended in another state."}, "notes": ["A learned potential took the relaxation's first steps, and DFT finished it. No distortion of lower symmetry was looked for, except any that an order of spins or orbitals brings, so the crystal may be unstable against one.", "The hull is built from a list of measured and predicted phases of these elements, in the same method. Most of those were relaxed by a learned potential and then loosely by DFT, which in a few left the potential's cell as it was.", "A label such as O1 counts that element's sites, in the structure's order.", "Our list of phases has no other structure of this formula, so none was compared.", "Dy is calculated as trivalent, with its 4f electrons held in the core, so their moment and levels are left out. Its PAW file is pslibrary's, regenerated with an added f projector that was set by agreement with VASP.", "Holding 4f in the core leaves false steps in formation energy from one lanthanide to the next. In our tests against measurement, and relative to La₂O₃, the sesquioxides in plain r²SCAN are bound too weakly by 0.4 eV for each Pr, 0.25 for Nd and 0.1 for Sm, and too strongly by up to 0.1 for Tb to Er and 0.2 for Tm. Gd's and Lu's, with 4f in the valence, are 0.15 and 0.2 too weak on that scale. The steps are smaller in alloys. The energy above the hull mostly cancels these steps. A frozen 4f shell overstates the lanthanides' contraction. In our r²SCAN tests against measured cells, insulators' volumes were typically 2% too large with Pr or Nd and 1 to 2% too small with Dy to Tm, against 0.5% too large with Y, La or Lu."], "caution": "Some of these results are doubtful; see the notes after them.", "values": {"formation_energy_eV_per_atom": -3.125, "energy_above_hull_meV_per_atom": 0, "band_gap_eV": 0.46, "gap_is_direct": true, "least_direct_gap_eV": 0.46, "density_g_per_cm3": 6.34, "volume_Å3_per_atom": 15.69, "magnetic_order_without_4f_moments": "none", "dimensions_of_bonding": 3, "is_polar": false, "nearest_neighbours_Å": {"Ti–O": 1.8, "Dy–O": 2.42, "Dy–Se": 2.89}, "neighbours": {"Dy": "4 O at 2.42 Å, 5 Se (4 at 2.89 and 1 at 3.38 Å) and 4 Ti at 3.32 Å", "Ti": "5 O (1 at 1.80 and 4 at 1.95 Å) and 1 Se at 3.03 Å [TiO₅Se octahedron, uneven bonds, angles 76 to 104°]", "O1": "2 Ti at 1.80 Å (180° apart)", "O2": "2 Ti at 1.95 Å (153° apart) and 2 Dy at 2.42 Å", "Se": "5 Dy (4 at 2.89 and 1 at 3.38 Å) and 1 Ti at 3.03 Å"}, "shortest_distances_of_other_pairs_Å": {"Ti–Ti": 3.6, "Dy–Dy": 3.8}, "lowest_mixture_of_other_formulas": [{"formula": "Dy2Ti2O7", "space_group": "P2_1", "share_of_atoms": 0.6, "formation_energy_eV_per_atom": -3.68, "structure_is_from": "the Materials Project"}, {"formula": "Dy4TiO4Se4", "space_group": "C2/m", "share_of_atoms": 0.236, "formation_energy_eV_per_atom": -2.974, "structure_is_by_analogy": true}, {"formula": "TiSe2", "space_group": "P-3m1", "share_of_atoms": 0.164, "formation_energy_eV_per_atom": -1.297, "structure_is_from": "the Materials Project"}], "energy_above_that_mixture_meV_per_atom": -1}, "structure": {"cell": {"a": 3.796, "c": 23.944}, "sites": [["Dy", "4e", 0, 0, 0.343], ["Ti", "4e", 0, 0, 0.0751], ["O", "2a", 0, 0, 0], ["O", "8g", 0, 0.5, 0.0943], ["Se", "4e", 0, 0, 0.2018]], "relaxed_in": "r²SCAN", "before_relaxation": {"source": "a calculated one from the Alexandria database", "space_group": "I4/mmm", "cell": {"a": 3.83, "c": 23.907}, "sites": [["Dy", "4e", 0, 0, 0.3418], ["Ti", "4e", 0, 0, 0.076], ["O", "2a", 0, 0, 0], ["O", "8g", 0, 0.5, 0.0952], ["Se", "4e", 0, 0, 0.2037]]}}, "notes_on_the_results": {"notes": ["With a gap as narrow as this crystal's, r²SCAN can put the wrong valley lowest, as it does in Ge.", "Through its 4 O and 5 Se, Dy shares faces with 4 Dy and 4 Ti, edges with 4 Dy, and corners with 4 Dy and 1 Ti. Through its 5 O and 1 Se, Ti shares faces with 4 Dy, and corners with 1 Dy and 5 Ti (Ti–O–Ti 153 to 180°).", "The strongest bonds, judged by their lengths, form a three-dimensional network, which would be layers without the Dy–Se bonds of 3.38 Å or more.", "The formation energy is relative to hcp Dy (taken without spin, though weak 5d moments would lower that metal by about 20 meV per atom in r²SCAN with 4f frozen), ω-Ti (lower in r²SCAN than its usual form), O₂ molecules and trigonal Se.", "No moments survive from a start with parallel spins.", "The band gap is direct, at Γ. The valence bands are as high at the zone-boundary point k = (0, 0, 1), to within 0.01 eV. Here k is in the reciprocal axes of the conventional cell.", "In r²SCAN, a gap as narrow as this crystal's is often half the real one, or less."]}, "run_times": {"relaxation_and_ground_state": ["The learned potential PET-OMat, first guess at the structure, which DFT may not use (11 atoms): 17 s on 4 vCPUs (Intel Xeon).", "Our DFT code, r²SCAN single point, 3 runs (11 atoms): from 9 s (49 k-points, spin-polarised) to 26 s (392 k-points) on 4 vCPUs (Intel Xeon), summing to 58 s.", "Our DFT code, r²SCAN relaxation (11 atoms, 128 k-points, 6 steps): 23 s on 4 vCPUs (Intel Xeon).", "Our DFT code, r²SCAN single point with band energies, 2 runs (11 atoms, 128 k-points): 17 s (bands at 14 k-points) and 35 s (bands at 91 k-points) on 4 vCPUs (Intel Xeon).", "Together these used 10 vCPU-minutes."]}}